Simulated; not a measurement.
{"formula": "Hf2Ti3Sb2", "space_group": "C2/m", "property": "electric field gradients and quadrupole couplings", "method": {"name": "r²SCAN", "program": "dft", "known_error": "In our tests on 74 crystals, none a known magnet or with a U, 83 quadrupole couplings lay typically 10% from the measured ones, but small ones can be far off, and in four salts with nearly degenerate d orbitals Fe's Mössbauer splittings were mostly 1.6 to 3 times too large."}, "notes": ["The gradients are for atoms at rest. Vzz is the tensor's principal value of largest size. A coupling is the size of eQVzz/h, for the isotope's tabulated quadrupole moment Q (Stone, IAEA, INDC(NDS)-0833, 2021). A site's number counts its element's sites in the structure's order.", "Spin–orbit coupling is left out, which can move the gradients at and beside Hf and Sb. In our tests it moved some heavy elements' by next to nothing, and Bi's in Bi₂Se₃ by over half.", "The gradients are those of the magnetic state, whose order, uneven filling of the orbitals or slight distortion can give a site a gradient or an asymmetry that the structure's symmetry forbids. Where it makes a site's atoms differ, the largest is given. An NQR line leaves out the hyperfine field of that order, which would split it.", "The remaining notes are on the crystal's structure and ground state.", "r²SCAN can give a metal moments that are too large, or that the real one lacks, and can choose the wrong order."], "caution": "Some of these results are doubtful; see the notes after them.", "values": {"sites": {"Hf": {"Vzz_1e21_V_per_m2": 13.8, "asymmetry": 0.66, "isotope": "177Hf", "quadrupole_coupling_size_MHz": 1121, "highest_NQR_line_MHz": 229}, "Ti1": {"Vzz_1e21_V_per_m2": -7.13, "asymmetry": 0.18, "isotope": "49Ti", "quadrupole_coupling_size_MHz": 42.6, "highest_NQR_line_MHz": 9.1}, "Ti2": {"Vzz_1e21_V_per_m2": 2.64, "asymmetry": 0.71, "isotope": "49Ti", "quadrupole_coupling_size_MHz": 15.8, "highest_NQR_line_MHz": 3.2}, "Sb": {"Vzz_1e21_V_per_m2": 8.5, "asymmetry": 0.38, "Vzz_axis": "at 78° to its shortest bond (to Ti)", "isotope": "121Sb", "quadrupole_coupling_size_MHz": 112, "highest_NQR_line_MHz": 32.6}}}, "structure": {"cell": {"a": 10.564, "b": 3.857, "c": 7.344, "beta": 108.27}, "sites": [["Hf", "4i", 0.4022, 0, 0.2573], ["Ti", "2a", 0, 0, 0], ["Ti", "4i", 0.1241, 0, 0.4413], ["Sb", "4i", 0.3209, 0, 0.807]], "relaxed_in": "r²SCAN", "starting_structure": "a calculated one from the Alexandria database"}, "ground_state": {"method": "r²SCAN", "program": "dft", "energy_above_hull_meV_per_atom": 68, "magnetic_order": "antiferromagnetic"}, "notes_on_the_results": {"notes": ["By Löwdin's projections, Sb's p orbital along the axis of Vzz holds 1.26 electrons, and the two across it 1.29 each on average. These counts move charge from anions to cations, so they compare only between sites with like neighbours, and to about 0.03 electron. In our tests an imbalance of under 0.2 electron followed the gradient poorly.", "At Hf, Ti1 and Ti2, a coarser mesh of k-points may change the gradient by up to a quarter, or by 0.04 × 10²¹ V/m² where it is small."]}, "run_times": {"this_property": ["r²SCAN single point with electric field gradients, 2 runs (14 atoms, spin-polarised): 2.1 min (336 k-points) and 9.1 min (720 k-points) on 16 vCPUs.", "r²SCAN single point (14 atoms, 336 k-points, spin-polarised): 2.4 min on 16 vCPUs (AMD EPYC).", "Together these used 3.6 vCPU-hours."]}}